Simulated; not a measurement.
{"title": "Selective deposition: Hf(NMe₂)₄ [tetrakis(dimethylamido)hafnium] on a layer of the inhibitor CF₃COOH [trifluoroacetic acid] on amorphous Si₃N₄ with 4.3 NH₂ and 4.3 NH per nm²", "layer": {"each_molecule_binds_by": "CF₃COOH + NH₂* → C₂O₂F₃* + NH₃", "molecules_in_the_full_cell": 4, "molecules_per_nm2": 3.4, "note": "The layer is taken as given here, whether or not it would form and last at a process's temperature."}, "notation": "A star marks what is bound to the surface, and an inhibitor's group is written as its formula in square brackets.", "series": [{"series": "Selective deposition: Hf(NMe₂)₄ [tetrakis(dimethylamido)hafnium] on a layer of CF₃COOH [trifluoroacetic acid] on each surface", "what_changes": "the surface"}, {"series": "Selective deposition: each precursor on a layer of CF₃COOH [trifluoroacetic acid] on amorphous Si₃N₄ with 4.3 NH₂ and 4.3 NH per nm²", "what_changes": "the precursor"}, {"series": "Selective deposition: Hf(NMe₂)₄ [tetrakis(dimethylamido)hafnium] on a layer of each inhibitor on amorphous Si₃N₄ with 4.3 NH₂ and 4.3 NH per nm²", "what_changes": "the inhibitor"}], "method": {"slab": "The slab was cut from a glass that learned NEP potentials quenched from the melt, and that r²SCAN+rVV10 relaxed to zero stress. Its lower part is held, and the cut bonds there are capped with H. The learned PET-MAD-S 1.6 annealed both the glass and the slab's top, and r²SCAN+rVV10 then chose among several forms. Learned potentials proposed the layer's packing. For this record DFT relaxed all but the 39 held atoms of the slab's 121 (Si₃₁C₈H₂₀N₄₂O₈F₁₂), in a periodic cell of 10.73 by 10.87 Å at 87° (1.16 nm²) that is 30 Å high. Those atoms and that height are the full layer's.", "dft": "Plane-wave PAW DFT, with a cutoff of 570 eV (around which the plane waves fade out), the Γ point alone, Gaussian smearing of 0.01 eV and a dipole correction. Each gas is one molecule in a box, at the same cutoff. Structures were converged on r²SCAN+rVV10's own forces, to 0.05 eV/Å, or at worst 0.1, unless a doubt says otherwise, by our optimiser, in which a learned potential only chooses the next point. Each energy is then a single point with a search for lower electronic states, magnetic ones included. The values in HSE06-D3(BJ), optB88-vdW, rev-vdW-DF2 and ωB97M-V are such single points on r²SCAN+rVV10's structures, and not those methods' own minima or saddles.", "search": "The structures were proposed by the potential PET-MAD (PET-MAD-S 1.6, learned from r²SCAN without spin), with D3(BJ) added. For binding, the whole precursor was dropped on the layer from up to 32 starts, and the lowest were briefly annealed with the layer. A reaction's own start counts as bound too, unless the potential's way in to it has a hump that would hinder it. A lower start behind such a hump is noted, or listed as a reaction if it binds by over 1.8 eV. Each search's energies count from the lowest, in DFT, of a few forms of the layer alone, among them any lower one that it had itself made. These reactions were searched, unless a note says otherwise: the sort that is fastest on the clean face and up to two others, at the roomiest places that the layer leaves, and the likeliest of a few sorts of attack on the inhibitor. For each, the precursor was lowered into the layer from up to 32 starts, held with its bonds half made, and annealed. The lowest structures were climbed to saddles, or scanned along those bonds. Where the top was low, the precursor was also drawn back out by stages, to look for a higher point on its way in. DFT then converged the best path's top and its products, but didn't follow the path between them. A saddle has a negative curvature in DFT along the reacting bonds, and may have soft unstable motions besides. Where none was reached, the top is a structure that springs held, without the springs' energy, which can lie above or below the true saddle. Where the way in has a top too, the values are for the one whose free energy at 500 K is estimated to be higher, and each rate takes whichever is higher by its own method and temperature. A second learned potential also annealed some of the best structures, and its structure is used where DFT found that clearly lower. A lower pose or path, or another reaction altogether, may exist.", "states": "All of these are r²SCAN+rVV10's, unless a key names another method. An atom's number is its place in the cell, and a bonded neighbour is any atom within about 1.3 times the sum of the covalent radii, which at a saddle can be a mere contact. Energies count from the surface before the step, with any arriving gas far away. A slab's gap and edges are those of the whole thin slab at its k-points, surface states and underside included, so they aren't the material's own. The dipole is the whole cell's, and is positive where its positive end is on top. The room above a site is the mean distance to the inhibitors' nearest heavy atom from points 1.5, 3 and 4.5 Å above it, each counted up to 6 Å. Positions are those of the precursor and the atoms that hold it, with the vacuum along +z.", "rates": "Rates are by transition-state theory, from each named method's energies on r²SCAN+rVV10's structures, with a value for each temperature. The spread is the range of the methods' logarithms. rev-vdW-DF2 and optB88-vdW are close kin, so their agreement shows little. Gases are ideal, with their translation, rigid rotation, symmetry number and spin. Calculated vibrations are r²SCAN+rVV10's harmonic ones, of the whole molecule and of the surface's light atoms that it engages. A small imaginary one counts as real, and any under 50 cm⁻¹ is raised to that. Estimated vibrations come from a rule of ours, which turns a gas's rigid motions into soft vibrations and is fitted to calculated ones, so their prefactors are only typical ones. On 919 calculated states, most of them outside that fit, it misses the free energy's thermal part by 12% on average (about 13-fold in a rate at 280 °C), and by far more with bulky ligands, so it's shifted to match a like calculated state where there is one. For a bulky precursor that is bonded or reacting on an insulator's layer, that shift instead comes from fits of ours to how tightly its structure is held, made on about 4,000 calculated states. With each face left out in turn, they miss those states' thermal part by 5% on average (about threefold in a rate at 250 °C). They're less sure in the most crowded states, and at a top that is no saddle. Every site is taken to cover 0.2 nm², to match the calculated one, to ignore its neighbours and to trap each molecule that strikes it while it's empty. Desorption follows from that by detailed balance. “At once” marks a constant over kT/h, about 10¹³ s⁻¹, where this theory fails and no spread is given. A reaction's rate is how fast an unreacted site is converted for good, if that were its only reaction. A product can fall back until its by-product leaves, or until a further step uses it up, which is assumed to take a second. Only the time that a site spends unreacted is counted, so a rate can exceed that step's. The rate includes the wait for a molecule, so it can't exceed the collisions, and methods that all reach that limit may still differ on the barrier. Tunnelling, other conformers and a weakly bound molecule's free gliding are left out, so the spread isn't the whole error. These are single steps on an ideal face, and not rates of growth."}, "known_errors": ["This method's transition states missed our check against measurements: r²SCAN+rVV10 put 18 of 19, mostly of small molecules on silicon and metals, lower against the gas than experiments do, and was off by 0.38 eV on average (76% of their mean size, or 3.7 decades in a rate at 250 °C), and rev-vdW-DF2 by 0.30 eV (59%). A second check judged r²SCAN+rVV10's mean errors by pass marks that we fixed beforehand. Its measurements are mostly of small molecules, and its desorptions mostly of weakly bound ones, near 200 K. The 55 free-energy barriers to desorption from metals were 22% off, mostly too high, which passes, but is no better than guessing one value for all (rev-vdW-DF2 was 30% off, mostly too low, and misses). Without Au and Ag r²SCAN+rVV10's error is 32%, which would miss. The 31 on bare oxides and graphite were 18% off, which passes (rev-vdW-DF2 was 29% off, and misses). The 20 prefactors of desorption were 1.5 decades off, mostly too high, which only just passes, but is no better than guessing one value for all. The 16 free-energy barriers to a first reaction on metals were 26% off, mostly too low, which misses (rev-vdW-DF2 was 26% off, mostly too low, and misses). The 14 free-energy barriers to a layer's decomposition on metals were 51% off, mostly too high, which misses, and is no better than guessing one value for all (rev-vdW-DF2 was 50% off, and misses). The worst was four times too high, in a perfect layer that left its fragments no free site, and 3 more layers gave no value. The 10 chances that a precursor reacts at a collision were 4.2 decades off, too high in 8, which misses, and is no better than guessing one value for all (rev-vdW-DF2 was 4.0 decades off, too high in 8, and misses). About half of those references are our estimates from the dose that saturates a face, whereas the calculation is for its best site. The 12 chances that H₂ or CH₄ reacts at a collision with a metal were 1.6 decades off, too high in 12, which passes (rev-vdW-DF2 was 1.0 decades off, too high in 10, and passes). The 43 full layers' densities were 27% off, which misses. On metals the outcome was right for 42 of 43 molecules that react on heating, and 18 of 27 that leave whole, which misses. Another 5 of its slowest cases hadn't ended. No rate was checked for a precursor of Mo, Ru or Hf, on a native oxide, or for any precursor on a layer.", "The layer is one packing in a small periodic cell, on an ideal slab, and a missing molecule repeats in every cell. A real layer has a range of gaps, and boundaries and dirt, and can spread aside to make room. A co-reactant can also change it, as by hydrolysing a silane's remaining ligands. So these numbers don't say whether a real film grows. No barrier in a layer has been checked against a measurement.", "Forty cases on layers were searched again, from another seed and with twice the effort. In r²SCAN+rVV10, 76 bound states moved by 0.06 eV on average (5% of the binding), and three were lower by 0.2 to 0.9 eV. 126 reactions' tops moved by 0.15 eV (13% of their mean distance from the gas's level): 12 were lower by 0.2 to 1.3 eV, and 14 higher by 0.2 to 1.0. So the fastest rate at 250 °C moved over a hundredfold on 17 of 75 faces. Both searches share their potentials and their rules for sites, and can miss the same path.", "Outside the rates, energies are electronic ones, extrapolated to no smearing, with no zero-point, thermal or entropy terms and no spin–orbit coupling. They hold for this slab and coverage, and the slab's size wasn't varied for this case.", "These are calculated steps on ideal slabs, and no forecast of whether or where a film grows, even where the methods agree. A rule that we built on such steps called 22 of 50 published cases of selective deposition rightly (44%), where always saying “no selectivity” gets 25.", "The Si₃N₄ slab isn't in its lowest form. The values here count from the slab as it was prepared, unless they say otherwise."], "doubts": ["This is one patch of 1.2 nm² of one glass, whose sites differ from each other and from other patches'. Its top has tetrahedra that share an edge, which may be unusually reactive."], "on_the_full_layer": {"the_layer_alone": {"room_above_the_roomiest_site_Å": 2.9, "gap_eV": {"r²SCAN+rVV10": 3.69, "HSE06-D3(BJ)": 4.8}, "band_edges_from_the_vacuum_eV": {"r²SCAN+rVV10": {"highest_filled": -6.63, "lowest_empty": -2.94}, "HSE06-D3(BJ)": {"highest_filled": -7.3, "lowest_empty": -2.5}}, "dipole_e_Å": -0.87}, "binding": {"value": {"quantity": "adsorption energy of the whole precursor, which is negative where it binds", "eV": {"r²SCAN+rVV10": -0.87, "HSE06-D3(BJ)": -0.59, "optB88-vdW": -1.11, "rev-vdW-DF2": -0.62, "ωB97M-V": -0.9}, "agreement": "The slab's 5 methods with dispersion agree on the sign, and span 0.52 eV, or 60% of r²SCAN+rVV10's value."}, "held_by": "no bond or hydrogen bond, going by distances", "shortest_distances_Å": {"its Hf to an inhibitor's F": 3.19}, "height_of_its_Hf_above_the_undisturbed_layer's_highest_heavy_atom_Å": 0.5, "bader_charge_of_the_bound_molecule_e": 0.14}, "reactions": [{"sort": "exchange of its NMe₂ with the face's N–H", "equation": "N–H* + Hf(NMe₂)₄ → N–Hf(NMe₂)₃* + HNMe₂"}, {"sort": "an attack at the O that anchors the inhibitor, with a ligand going to the face's Si", "equation": "[C₂F₃O₂]* + Hf(NMe₂)₄ → NMe₂* + [C₂F₃O₂]Hf(NMe₂)₃", "outcome": "DFT converged a saddle. On the way in between the inhibitors, the potential found no hump that lay above both its own top of the reaction and a level 1.1 eV under the gas.", "doubts": ["Some of these results are doubtful; see the notes after them."], "values": [{"quantity": "energy of the saddle, from the layer and the gas apart", "eV": {"r²SCAN+rVV10": 1.75, "HSE06-D3(BJ)": 2.28, "optB88-vdW": 1.59, "rev-vdW-DF2": 2.12, "ωB97M-V": 1.76}, "agreement": "The slab's 5 methods with dispersion agree on the sign, and span 0.69 eV, or 39% of r²SCAN+rVV10's value."}, {"quantity": "barrier, from the bound precursor to the saddle", "eV": {"r²SCAN+rVV10": 2.62, "HSE06-D3(BJ)": 2.88, "optB88-vdW": 2.7, "rev-vdW-DF2": 2.74, "ωB97M-V": 2.65}, "agreement": "The slab's 5 methods with dispersion span 0.26 eV, or 10% of r²SCAN+rVV10's value."}, {"quantity": "reaction energy with all the products on the surface, from the layer and the gas apart", "eV": {"r²SCAN+rVV10": -1.45, "HSE06-D3(BJ)": -1.42, "optB88-vdW": -1.72, "rev-vdW-DF2": -1.35, "ωB97M-V": -1.51}, "agreement": "The slab's 5 methods with dispersion agree on the sign, and span 0.37 eV, or 26% of r²SCAN+rVV10's value."}, {"quantity": "reaction energy with its last product in the gas, from the layer and the gas apart", "eV": {"r²SCAN+rVV10": -0.96, "HSE06-D3(BJ)": -0.95, "optB88-vdW": -0.96, "rev-vdW-DF2": -0.97, "ωB97M-V": -0.96}, "agreement": "The slab's 5 methods with dispersion agree on the sign, and span 0.02 eV, or 2% of r²SCAN+rVV10's value."}], "states": [{"state": "the reaction's top", "energy_eV": 1.75, "lengths_Å": {"Hf122–O115": 3.54, "N124–Si71": 2.62, "Hf122–N124": 2.25, "O115–Si71": 1.79}, "height_of_its_Hf_above_the_undisturbed_layer's_highest_heavy_atom_Å": -0.4, "bonded_neighbours_Å": {"Si71": "N70 1.77, N66 1.79, N58 1.90, O115 1.79", "O115": "C116 1.30, Si71 1.79", "Hf122": "N142 2.00, N133 2.01, N151 2.06, N124 2.25, H131 2.26, F120 2.64, C125 2.66, C141 2.79"}, "bader_charges_e": {"Si71": 3.05, "O115": -1.39, "Hf122": 2.39, "N124": -1.18}, "gap_eV": {"r²SCAN+rVV10": 2.23, "HSE06-D3(BJ)": 3.17}, "dipole_e_Å": -0.45}, {"state": "the products on the surface", "energy_eV": -1.45, "lengths_Å": {"Hf122–O115": 2.03, "N124–Si71": 1.71, "Hf122–N124": 5.09, "O115–Si71": 5.88}, "height_of_its_Hf_above_the_undisturbed_layer's_highest_heavy_atom_Å": 1.3, "bonded_neighbours_Å": {"Si71": "N124 1.71, N66 1.75, N70 1.80, N58 1.80", "O115": "C116 1.30, Hf122 2.03", "Hf122": "N151 2.00, N142 2.01, N133 2.01, O115 2.03", "N124": "C123 1.46, C125 1.46, Si71 1.71"}, "bader_charges_e": {"Si71": 3.17, "O115": -1.31, "Hf122": 2.44, "N124": -1.54}, "gap_eV": {"r²SCAN+rVV10": 2.78, "HSE06-D3(BJ)": 3.88}, "dipole_e_Å": -0.42}, {"state": "the surface without what leaves", "energy_eV": -0.96, "lengths_Å": {"N124–Si71": 1.71}, "bonded_neighbours_Å": {"Si71": "N124 1.71, N66 1.76, N70 1.80, N58 1.81", "N124": "C123 1.46, C125 1.46, Si71 1.71"}, "bader_charges_e": {"Si71": 3.17, "N124": -1.54}, "gap_eV": {"r²SCAN+rVV10": 3.31, "HSE06-D3(BJ)": 4.47}, "dipole_e_Å": -0.59}], "notes_on_the_results": {"doubts": ["Its saddle wasn't followed down to the reactants and the products."]}}], "not_searched": ["The clean face's reaction Hf(NMe₂)₄ → HfC₈H₂₄N₄*, with new covalent bonds, with further changes of bonds wasn't searched here."], "rates": {"celsius": [150, 250, 350], "gas_pressure_Pa": 10, "log10_collisions_with_a_site_per_second": [4.1, 4.1, 4.0], "the_whole_molecule": {"vibrations": "estimated", "entropy_of_adsorption_J_per_mol_K_at_250_C_and_1_bar": -215, "desorption": {"log10_prefactor_per_second_at_250_C": 19.1, "arrhenius_activation_energy_eV_at_250_C": {"r²SCAN+rVV10": 0.76, "optB88-vdW": 1.0, "ωB97M-V": 0.78}, "log10_rate_constant_per_second": {"r²SCAN+rVV10": [10.1, 11.8, 13.0], "rev-vdW-DF2": ["at once", "at once", "at once"], "optB88-vdW": [7.2, 9.5, 11.0], "HSE06-D3(BJ)": ["at once", "at once", "at once"], "ωB97M-V": [9.8, 11.6, 12.8]}}, "log10_share_of_sites_taken_if_it_did_not_react": {"r²SCAN+rVV10": [-5.9, -7.7, -8.9], "rev-vdW-DF2": [-8.9, -10.1, -10.9], "optB88-vdW": [-3.1, -5.4, -7.0], "HSE06-D3(BJ)": [-9.2, -10.4, -11.1], "ωB97M-V": [-5.6, -7.5, -8.7], "spread": [6.1, 5.0, 4.1]}}, "reactions": [{"equation": "N–H* + Hf(NMe₂)₄ → N–Hf(NMe₂)₃* + HNMe₂"}, {"equation": "[C₂F₃O₂]* + Hf(NMe₂)₄ → NMe₂* + [C₂F₃O₂]Hf(NMe₂)₃, where the inhibitor's group is in square brackets", "vibrations": "estimated", "over_its_transition_state_from_the_bound_molecule": {"log10_prefactor_per_second_at_250_C": 9.6, "log10_rate_constant_per_second": {"r²SCAN+rVV10": [-21.8, -15.8, -11.7], "rev-vdW-DF2": [-23.3, -17.0, -12.7], "optB88-vdW": [-22.8, -16.6, -12.4], "HSE06-D3(BJ)": [-24.9, -18.3, -13.8], "ωB97M-V": [-22.3, -16.2, -12.0], "spread": [3.1, 2.5, 2.1]}}, "log10_rate_per_site_per_second_if_it_were_the_only_reaction": {"r²SCAN+rVV10": [-27.8, -23.6, -20.7], "rev-vdW-DF2": [-32.2, -27.1, -23.7], "optB88-vdW": [-25.9, -22.0, -19.4], "HSE06-D3(BJ)": [-34.1, -28.7, -25.0], "ωB97M-V": [-27.9, -23.6, -20.7], "spread": [8.2, 6.7, 5.6]}}]}}, "on_the_layer_with_one_molecule_missing": {"the_layer_alone": {"room_above_the_roomiest_site_Å": 3.7, "gap_eV": {"r²SCAN+rVV10": 3.48, "HSE06-D3(BJ)": 4.63}, "band_edges_from_the_vacuum_eV": {"r²SCAN+rVV10": {"highest_filled": -6.28, "lowest_empty": -2.8}, "HSE06-D3(BJ)": {"highest_filled": -6.93, "lowest_empty": -2.3}}, "dipole_e_Å": -0.62}, "binding": {"value": {"quantity": "adsorption energy of the whole precursor, which is negative where it binds", "eV": {"r²SCAN+rVV10": -0.8, "HSE06-D3(BJ)": -0.76, "optB88-vdW": -1.05, "rev-vdW-DF2": -0.67, "ωB97M-V": -0.86}, "agreement": "The slab's 5 methods with dispersion agree on the sign, and span 0.38 eV, or 48% of r²SCAN+rVV10's value."}, "held_by": "no bond or hydrogen bond, going by distances", "shortest_distances_Å": {"its H to the face's H": 2.02}, "height_of_its_Hf_above_the_undisturbed_layer's_highest_heavy_atom_Å": 0.7, "bader_charge_of_the_bound_molecule_e": 0.05}, "reactions": [{"sort": "exchange of its NMe₂ with the face's N–H", "equation": "N–H* + Hf(NMe₂)₄ → N–Hf(NMe₂)₃* + HNMe₂"}, {"sort": "an attack at the O that anchors the inhibitor, with a ligand going to the face's Si", "equation": "[C₂F₃O₂]* + Hf(NMe₂)₄ → NMe₂* + [C₂F₃O₂]Hf(NMe₂)₃", "outcome": "DFT converged a saddle. On the way in between the inhibitors, the potential found no hump that lay above both its own top of the reaction and a level 1.1 eV under the gas.", "doubts": ["Some of these results are doubtful; see the notes after them."], "values": [{"quantity": "energy of the saddle, from the layer and the gas apart", "eV": {"r²SCAN+rVV10": 1.27, "HSE06-D3(BJ)": 1.54, "optB88-vdW": 1.07, "rev-vdW-DF2": 1.54, "ωB97M-V": 1.2}, "agreement": "The slab's 5 methods with dispersion agree on the sign, and span 0.47 eV, or 37% of r²SCAN+rVV10's value."}, {"quantity": "barrier, from the bound precursor to the saddle", "eV": {"r²SCAN+rVV10": 2.06, "HSE06-D3(BJ)": 2.29, "optB88-vdW": 2.12, "rev-vdW-DF2": 2.21, "ωB97M-V": 2.05}, "agreement": "The slab's 5 methods with dispersion span 0.24 eV, or 12% of r²SCAN+rVV10's value."}, {"quantity": "reaction energy with all the products on the surface, from the layer and the gas apart", "eV": {"r²SCAN+rVV10": -1.43, "HSE06-D3(BJ)": -1.33, "optB88-vdW": -1.64, "rev-vdW-DF2": -1.26, "ωB97M-V": -1.52}, "agreement": "The slab's 5 methods with dispersion agree on the sign, and span 0.38 eV, or 27% of r²SCAN+rVV10's value."}, {"quantity": "reaction energy with its last product in the gas, from the layer and the gas apart", "eV": {"r²SCAN+rVV10": -0.84, "HSE06-D3(BJ)": -0.82, "optB88-vdW": -0.8, "rev-vdW-DF2": -0.83, "ωB97M-V": -0.86}, "agreement": "The slab's 5 methods with dispersion agree on the sign, and span 0.06 eV, or 7% of r²SCAN+rVV10's value."}], "states": [{"state": "the reaction's top", "energy_eV": 1.27, "lengths_Å": {"Hf118–O111": 3.62, "N120–Si71": 2.71, "Hf118–N120": 2.19, "O111–Si71": 1.77}, "height_of_its_Hf_above_the_undisturbed_layer's_highest_heavy_atom_Å": -1.2, "bonded_neighbours_Å": {"Si71": "N70 1.76, N66 1.79, N58 1.83, O111 1.77", "O111": "C112 1.30, Si71 1.77", "Hf118": "N147 2.02, N138 2.03, N129 2.07, N120 2.19, H122 2.19, C119 2.55"}, "bader_charges_e": {"Si71": 3.13, "O111": -1.38, "Hf118": 2.4, "N120": -1.19}, "gap_eV": {"r²SCAN+rVV10": 2.06, "HSE06-D3(BJ)": 3.14}, "dipole_e_Å": -0.32}, {"state": "the products on the surface", "energy_eV": -1.43, "lengths_Å": {"Hf118–O111": 2.07, "N120–Si71": 1.72, "Hf118–N120": 6.38, "O111–Si71": 7.78}, "height_of_its_Hf_above_the_undisturbed_layer's_highest_heavy_atom_Å": 0.8, "bonded_neighbours_Å": {"Si71": "N120 1.72, N66 1.75, N70 1.80, N58 1.80", "O111": "C112 1.30, Hf118 2.07", "Hf118": "N138 2.00, N147 2.00, N129 2.01, O111 2.07", "N120": "C119 1.46, C121 1.46, Si71 1.72"}, "bader_charges_e": {"Si71": 3.17, "O111": -1.29, "Hf118": 2.43, "N120": -1.52}, "gap_eV": {"r²SCAN+rVV10": 3.03, "HSE06-D3(BJ)": 4.16}, "dipole_e_Å": -0.3}, {"state": "the surface without what leaves", "energy_eV": -0.84, "lengths_Å": {"N120–Si71": 1.71}, "bonded_neighbours_Å": {"Si71": "N120 1.71, N66 1.75, N58 1.80, N70 1.80", "N120": "C121 1.46, C119 1.46, Si71 1.71"}, "bader_charges_e": {"Si71": 3.17, "N120": -1.52}, "gap_eV": {"r²SCAN+rVV10": 3.24, "HSE06-D3(BJ)": 4.4}, "dipole_e_Å": -0.24}], "notes_on_the_results": {"doubts": ["Its saddle wasn't followed down to the reactants and the products."]}}], "not_searched": ["The clean face's reaction Hf(NMe₂)₄ → HfC₈H₂₄N₄*, with new covalent bonds, with further changes of bonds wasn't searched here."], "rates": {"celsius": [150, 250, 350], "gas_pressure_Pa": 10, "log10_collisions_with_a_site_per_second": [4.1, 4.1, 4.0], "the_whole_molecule": {"vibrations": "estimated", "entropy_of_adsorption_J_per_mol_K_at_250_C_and_1_bar": -215, "desorption": {"log10_prefactor_per_second_at_250_C": 19.1, "arrhenius_activation_energy_eV_at_250_C": {"r²SCAN+rVV10": 0.69, "optB88-vdW": 0.94, "HSE06-D3(BJ)": 0.64, "ωB97M-V": 0.74}, "log10_rate_constant_per_second": {"r²SCAN+rVV10": [10.9, 12.5, "at once"], "rev-vdW-DF2": [12.5, "at once", "at once"], "optB88-vdW": [7.9, 10.0, 11.5], "HSE06-D3(BJ)": [11.4, 12.9, "at once"], "ωB97M-V": [10.2, 11.9, 13.1], "spread": [4.6, null, null]}}, "log10_share_of_sites_taken_if_it_did_not_react": {"r²SCAN+rVV10": [-6.8, -8.4, -9.5], "rev-vdW-DF2": [-8.3, -9.7, -10.5], "optB88-vdW": [-3.7, -5.9, -7.4], "HSE06-D3(BJ)": [-7.3, -8.8, -9.8], "ωB97M-V": [-6.1, -7.9, -9.0], "spread": [4.6, 3.8, 3.1]}}, "reactions": [{"equation": "N–H* + Hf(NMe₂)₄ → N–Hf(NMe₂)₃* + HNMe₂"}, {"equation": "[C₂F₃O₂]* + Hf(NMe₂)₄ → NMe₂* + [C₂F₃O₂]Hf(NMe₂)₃, where the inhibitor's group is in square brackets", "vibrations": "estimated", "over_its_transition_state_from_the_bound_molecule": {"log10_prefactor_per_second_at_250_C": 9.2, "log10_rate_constant_per_second": {"r²SCAN+rVV10": [-15.7, -11.0, -7.7], "rev-vdW-DF2": [-17.4, -12.3, -8.8], "optB88-vdW": [-16.4, -11.5, -8.2], "HSE06-D3(BJ)": [-18.5, -13.2, -9.6], "ωB97M-V": [-15.6, -10.9, -7.6], "spread": [2.9, 2.3, 2.0]}}, "log10_rate_per_site_per_second_if_it_were_the_only_reaction": {"r²SCAN+rVV10": [-22.5, -19.3, -17.2], "rev-vdW-DF2": [-25.7, -22.0, -19.4], "optB88-vdW": [-20.1, -17.5, -15.6], "HSE06-D3(BJ)": [-25.7, -22.0, -19.4], "ωB97M-V": [-21.7, -18.7, -16.7], "spread": [5.6, 4.5, 3.8]}}]}}, "run_times": ["annealing of the layer with the learned potential PET-MAD and D3(BJ), 2 runs (117 to 121 atoms): 487 to 750 s each on 16 vCPUs (AMD EPYC).", "search for the precursor's poses on the layer with the learned potential PET-MAD and D3(BJ), 2 runs (154 to 158 atoms): 700 to 977 s each on 16 vCPUs (AMD EPYC).", "search for the precursor's reaction in the layer with the learned potential PET-MAD and D3(BJ), 4 runs (154 to 158 atoms): 2,982 to 3,789 s each on 16 vCPUs (AMD EPYC, Intel Xeon).", "r²SCAN+rVV10 relaxation of a molecule in the DFT code, with the learned potential PET-MAD choosing the steps, 5 runs (35 to 37 atoms): 100 to 305 s each on 16 vCPUs (AMD EPYC, Intel Xeon).", "r²SCAN+rVV10 single point of a molecule in the DFT code, with a search for lower electronic states, 5 runs (35 to 37 atoms): 52 to 491 s each on 16 vCPUs (AMD EPYC, Intel Xeon).", "r²SCAN+rVV10 relaxation, with the learned potential PET-MAD choosing the steps, 21 runs (117 to 158 atoms): 19 to 392 s each on 16 vCPUs (AMD EPYC, Intel Xeon).", "anneals by molecular dynamics, and relaxations with a learned potential, and not DFT, 6 runs (154 to 158 atoms): 60 to 213 s each on one shared H100.", "r²SCAN+rVV10 single point, with a search for lower electronic states, 17 runs (117 to 158 atoms): 47 to 888 s each on 16 vCPUs (AMD EPYC, Intel Xeon).", "r²SCAN+rVV10 search for a saddle in the DFT code, with the learned potential PET-MAD choosing the steps, 5 runs (154 to 158 atoms): 78 to 1,035 s each on 16 vCPUs (AMD EPYC, Intel Xeon).", "r²SCAN+rVV10 relaxation of a molecule in the DFT code, with the learned potential PET-MAD choosing the steps (10 atoms): 38 s on 8 vCPUs (AMD EPYC).", "r²SCAN+rVV10 single point of a molecule in the DFT code, with a search for lower electronic states (10 atoms): 46 s on 8 vCPUs (Intel Xeon).", "search for a free molecule's chelates with the learned potential PET-MAD and D3(BJ), 4 runs (35 atoms): 118 to 148 s each on 8 vCPUs (AMD EPYC, Intel Xeon).", "rev-vdW-DF2 single point, with a search for lower electronic states, 3 runs (117 to 121 atoms): 48 to 87 s each on 16 vCPUs (AMD EPYC, Intel Xeon).", "optB88-vdW single point, with a search for lower electronic states, 3 runs (117 to 121 atoms): 32 to 61 s each on 16 vCPUs (AMD EPYC, Intel Xeon).", "HSE06-D3(BJ) single point, with a search for lower electronic states, 3 runs (117 to 121 atoms): 415 to 1,310 s each on 16 vCPUs (Intel Xeon).", "ωB97M-V single point, with a search for lower electronic states, 3 runs (117 to 121 atoms): 434 to 2,252 s each on 16 vCPUs (AMD EPYC, Intel Xeon).", "rev-vdW-DF2 single point of a molecule in the DFT code, with a search for lower electronic states, 3 runs (35 to 37 atoms): 38 to 49 s each on 16 vCPUs (AMD EPYC).", "optB88-vdW single point of a molecule in the DFT code, with a search for lower electronic states, 3 runs (35 to 37 atoms): 34 to 173 s each on 16 vCPUs (AMD EPYC, Intel Xeon).", "HSE06-D3(BJ) single point of a molecule in the DFT code, with a search for lower electronic states, 2 runs (35 to 37 atoms): 13 to 16 s each on one H100.", "ωB97M-V single point of a molecule in the DFT code, with a search for lower electronic states (37 atoms): 27 s on one H100.", "rev-vdW-DF2 single point of a molecule in the DFT code, with a search for lower electronic states (10 atoms): 28 s on 8 vCPUs (Intel Xeon).", "optB88-vdW single point of a molecule in the DFT code, with a search for lower electronic states (10 atoms): 27 s on 8 vCPUs (Intel Xeon).", "HSE06-D3(BJ) single point of a molecule in the DFT code, with a search for lower electronic states (10 atoms): 36 s on 8 vCPUs (Intel Xeon).", "ωB97M-V single point of a molecule in the DFT code, with a search for lower electronic states (10 atoms): 141 s on 8 vCPUs (Intel Xeon).", "ωB97M-V single point of a molecule in the DFT code, with a search for lower electronic states, 2 runs (35 atoms): 322 to 390 s each on 16 vCPUs (AMD EPYC, Intel Xeon).", "rev-vdW-DF2 single points on 7 structures in the DFT code, with a search for lower electronic states, 2 runs (154 to 158 atoms): 323 to 599 s each on 16 vCPUs (AMD EPYC, Intel Xeon).", "optB88-vdW single points on 7 structures in the DFT code, with a search for lower electronic states, 2 runs (154 to 158 atoms): 365 to 366 s each on 16 vCPUs (AMD EPYC).", "HSE06-D3(BJ) single points on 7 structures in the DFT code, with a search for lower electronic states (158 atoms): 119 s on one H100.", "ωB97M-V single points on 7 structures in the DFT code, with a search for lower electronic states, 2 runs (154 to 158 atoms): 4,253 to 4,322 s each on 16 vCPUs (AMD EPYC).", "r²SCAN+rVV10 force constants by finite differences in the DFT code, 9 runs (37 to 158 atoms): 152 to 4,020 s each on 16 vCPUs (AMD EPYC, Intel Xeon).", "HSE06-D3(BJ) single point of a molecule in the DFT code, with a search for lower electronic states (35 atoms): 96 s on 16 vCPUs (AMD EPYC).", "HSE06-D3(BJ) single points on 7 structures in the DFT code, with a search for lower electronic states (154 atoms): 5,648 s on 16 vCPUs (Intel Xeon)."]}